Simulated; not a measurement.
{"fragment": "WOF3", "formula": "WOF3", "face": "tetragonal WSi₂(112)", "about": "Part of a network of reactions for the thermal atomic layer deposition of WSi2 on itself. The slab was cut from the crystal at rev-vdW-DF2's lattice (a = 3.226, c = 7.858 Å), and is 8.4 Å thick, with its lowest 57% of atoms held and Si outermost. In rev-vdW-DF2 it had the lowest surface energy of 19 endings of 9 low-index faces that aren't polar, each in its smallest cell, at chemical potentials midway between those of the film's equilibria with its two neighbouring solids. In rev-vdW-DF2's tests of this slab with Cl, CO and an adatom, a finer k-mesh than the energies' moved an energy of adsorption by up to 0.005 eV (0.3%), a wider cell (where the site was the same) by 0.04 eV (2.4%), and more held layers by 0.09 eV (5.5%), where the percentages are of those energies' mean size. Its outer atoms shift off their symmetric places, in patterns that lie within 0.02 eV a cell of one another. The film is taken to be this form of the crystal, though it may grow in another, or be amorphous.", "method": "Plane-wave PAW DFT. rev-vdW-DF2 made the structures and vibrations, from starts that learned potentials proposed, and r²SCAN+rVV10, optB88-vdW and RPBE are single points on those structures. optB88-vdW is close kin to rev-vdW-DF2, so their agreement shows little, and RPBE has no dispersion, so it binds large fragments too weakly. A star marks what is adsorbed. Each fragment is alone in its cell on a clean face, where a film that grows is crowded and rough. Energies are electronic, with no zero-point energy unless they say so. The slab is W24Si60, with its lowest 48 atoms held, in a cell of 1.24 nm² by 25 Å, with a dipole correction. Its k-mesh is 2×2 shifted for structures and 3×3 for energies, which are extrapolated from a Gaussian smearing of 0.2 eV. Each energy had a search for lower electronic states. rev-vdW-DF2's also tested for a magnet, and the other methods have spin only where it found one. Free molecules and solids were relaxed in rev-vdW-DF2 too, in cells and meshes of their own, and each method has one cutoff for them and the slab. Atoms count as bonded within 1.22 times the sum of their covalent radii plus 0.1 Å, and hollows of different stacking aren't told apart. Wavenumbers are with the slab held still, so by the reduced mass the stretch of a bond to one of its atoms is too low, by up to about half where that atom is much the lighter.", "search": "The learned potential PET-MAD relaxed 112 starts, which were made by docking it at random sites. It then tried 96 changes to the lowest. Another learned potential relaxed 144 more starts. DFT relaxed 5 of the proposed structures.", "known_errors": ["Against 9 binding energies of H, O and small molecules on Ru, Rh and Ir, derived from measurements, the mean absolute error was 0.33 eV (29% of the mean size) in rev-vdW-DF2, 0.49 (43%) in r²SCAN+rVV10, 0.33 (29%) in optB88-vdW and 0.29 (25%) in RPBE. In rev-vdW-DF2, all of them were too strong. RPBE's error is mostly that of NH₃ and two alkanes, which it binds too weakly or not at all. In rev-vdW-DF2, 7 differences between them of over 0.2 eV (0.61 on average) were 25% off, and 100% had the right sign. So rev-vdW-DF2 missed our pass mark (0.2 eV and 25%, with differences under 50% off and 85% right in sign). Trends between faces are barely tested. No measured case had a halogen, a precursor or a large ligand, or was on Mo or a compound.", "In all 26 whole reactions that were checked against tabulated enthalpies (of metal halides, carbonyls and RuO₄), all four methods put the way from the gaseous precursor to the film too far uphill, by a mean 1.6 to 1.9 eV a molecule (47% to 57% of the mean size). Their spread doesn't show this error, and how it's shared among the steps is unknown.", "A random 75 early fragments were searched again, about three times as hard and from another seed. In rev-vdW-DF2 that found a state over 0.1 eV lower (3% of a mean formation energy) in 6 of them, by at most 0.8 eV. The larger ones among them had had about 50 to 65 starts on PET-MAD, where later ones have 112."], "first_starts_that_became_something_else_on_PET-MAD": {"WOF2* + F*": 56, "WOF* + 2 F*": 1}, "adsorption_energy_eV": {"reaction": "WOF3(g) → WOF3*", "unpaired_electrons_in_the_gas": 1, "rev-vdW-DF2": -3.36, "r²SCAN+rVV10": -3.66, "optB88-vdW": -3.38, "RPBE": -2.21, "range": "1.45 eV, 46% of their mean size (0.30 eV without RPBE)", "signs": "agree"}, "formation_energy_eV": {"reaction": "W(solid) + 3 HF(g) + H2O(g) → WOF3* + 2.5 H2(g)", "rev-vdW-DF2": -3.28, "r²SCAN+rVV10": -3.57, "optB88-vdW": -3.69, "RPBE": -2.38, "range": "1.31 eV, 41% of their mean size (0.41 eV without RPBE)", "signs": "agree"}, "desorption": {"about": "Whole, by detailed balance with an ideal gas, assuming that every collision sticks with no barrier, on 15 sites a nm². It may react sooner. The adsorbate's atoms vibrate harmonically on a rigid slab, with imaginary modes and those under 50 cm⁻¹ raised to that, which understates the entropy of what is loosely bound.", "°C": [200, 300, 400], "rev-vdW-DF2_zero_point_change_on_adsorbing_eV": 0.04, "free_energy_of_adsorption_at_10_Pa_eV": {"rev-vdW-DF2": [-1.84, -1.53, -1.23], "r²SCAN+rVV10": [-2.14, -1.84, -1.54], "optB88-vdW": [-1.86, -1.56, -1.26], "RPBE": [-0.69, -0.39, -0.08]}, "log10_rate_constant_per_s": {"rev-vdW-DF2": [-15.9, -9.8, -5.6], "r²SCAN+rVV10": [-19.1, -12.5, -7.9], "optB88-vdW": [-16.1, -10.0, -5.8], "RPBE": [-3.6, 0.3, 3.0], "range": [15.5, 12.8, 10.9], "range_without_RPBE": [3.2, 2.7, 2.3]}}, "in_rev-vdW-DF2": {"bonded": "W to 2 Si and 1 W; F to 1 Si; O to 1 Si", "bonds_to_the_slab_Å": {"W1–W(s)": [2.53], "W1–Si(s)": [2.66, 3.03], "F3–Si(s)": [1.76], "O5–Si(s)": [1.72]}, "own_bonds_Å": {"W1–F2": 1.87, "W1–F3": 2.24, "W1–F4": 1.87, "W1–O5": 1.87}, "bader_charge_e": -1.43, "bader_charges_e": {"W1": 1.92, "F2": -0.62, "F3": -0.84, "F4": -0.62, "O5": -1.26}, "work_function_eV": {"clean": 4.63, "with_it": 4.74}, "d_band_centre_of_the_bonded_atoms_when_clean_eV": -0.31, "largest_move_of_a_slab_atom_Å": 0.26, "wavenumbers_cm-1": "47 94 96 123 156 166 197 216 253 290 432 538 616 636 692", "poses_and_their_eV_above_it_on_the_structures_mesh": [["W to 2 Si and 1 W; F to 1 Si; O to 1 Si", 0.0], ["W to 3 Si and 1 W; O to 1 Si", 0.28], ["W to 3 Si and 1 W; F to 1 Si; O to 1 Si", 0.46]], "structure_Å": "W1 0.00 0.00 1.50; F2 1.43 -1.03 2.13; F3 1.66 1.49 1.72; F4 -1.00 1.43 2.18; O5 -1.25 -1.37 1.71; W(s) 0.13 0.12 -1.03; Si(s) 2.16 1.55 0.04; Si(s) -1.37 -1.75 0.04"}, "doubts": ["Some of these results are doubtful; see the notes after them."], "notes_on_the_results": {"doubts": ["In DFT 2 of its 5 starts didn't stay whole, and the lowest of those became WOF2* + F*, so this minimum may be a high and short-lived one, whose energy is no guide to how strongly the face binds it."]}, "run_times": ["a search for a fragment's poses with the learned potential PET-MAD (89 atoms): 938 s on 16 vCPUs (AMD EPYC).", "relaxations with a learned potential, and not DFT (89 atoms): 37 s on one shared H100.", "rev-vdW-DF2 relaxation of a slab, 6 runs (84 to 89 atoms): 26 to 290 s each on 16 vCPUs (AMD EPYC).", "rev-vdW-DF2 single point on a slab, with a search for lower electronic states, 3 runs (84 to 89 atoms): 16 to 377 s each on 16 vCPUs (AMD EPYC).", "r²SCAN+rVV10 single point on a slab, with a search for lower electronic states, 2 runs (84 to 89 atoms): 82 to 186 s each on 16 vCPUs (AMD EPYC).", "optB88-vdW single point on a slab, with a search for lower electronic states, 2 runs (84 to 89 atoms): 29 to 60 s each on 16 vCPUs (AMD EPYC, Intel Xeon).", "RPBE single point on a slab, with a search for lower electronic states, 2 runs (84 to 89 atoms): 19 to 45 s each on 16 vCPUs (AMD EPYC).", "rev-vdW-DF2 force constants of an adsorbate by finite differences in the DFT code (89 atoms): 442 s on 16 vCPUs (AMD EPYC)."]}